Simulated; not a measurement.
{"material": "amorphous Sn₄₀In₃₆Si₂₄ oxide", "family": "amorphous oxide semiconductors", "design": {"base": "Sn", "second": "In", "second_percent": 36, "third": "Si", "third_percent": 24, "fourth": null, "fourth_percent": 0}, "nominal_atomic_percent": {"In": 12.77, "O": 64.54, "Si": 8.51, "Sn": 14.18}, "method": "The learned potential PET-MAD-S 1.6 cooled 6 melts of about 99 atoms (starting temperature 3500 to 4300 K) at 77 to 95 K/ps, with its pressure corrected to DFT's, to 45% of their starting temperature, and then to 300 K in a few ps. r²SCAN+rVV10 then relaxed each glass's atoms and volume at 0 K. Springs kept the hot anions from pairing. So fast a quench leaves more disorder than a real glass has, and the composition may really crystallise or unmix. VASP then calculated the cells in r²SCAN+rVV10 at one k-point, without spin. A cell counts as relaxed if no force is over 0.15 eV/Å. A learned potential proposes how the ions follow a strain or a field, and directions in which it slides are pinned. That can leave one cell's modulus a fifth too high. The moduli are Voigt's averages, an upper bound. Neighbours are counted within 1.32 times the cation's usual distance to its three nearest anions, and their means are over the cations. The mean bond length averages each kind of bond's median. The formation energy is from the elements' crystals and molecules, whose runs had their own cutoff and k-meshes, with no correction. The electrons' responses are plain r²SCAN's. ε∞ is from our DFT code, by perturbation theory on a 3×3×3 mesh, with the cells as VASP had relaxed them. The ions' part of κ is VASP's, with Born charges from a finite field at one k-point. The spectrum is VASP's, of independent electrons on a 3×3×3 mesh, with the empty bands raised by HSE06's shift. Tauc's line is fitted where α is 30,000 to 200,000 per cm, and no gap is given where it ends well below the cells' lowest transitions. The index is at 633 nm, from our DFT code's ε∞, with that spectrum's dispersion.", "check_against_measurements": {"summary": "Against measurements on dense films and bulk glasses of oxides and oxynitrides, this method's mean error, and its root-mean-square error in a change, were: density 1% low and 5% (45 cases); Young's modulus 18% low and 21% (29 cases); index 1% high and 3% (34 cases); dielectric constant κ 3% low and 37% (76 cases); Tauc gap 13% low and 23% (31 cases, and 1 with no value). Over amorphous materials of all sorts, they were 1% high and 2% for 50 bond lengths, and 1% high and 13% for 53 coordination numbers. No formation energy or thermal conductivity was compared. Those cases had ε∞ from VASP's finite field at one k-point, so the index and κ with our DFT code's ε∞ haven't been compared with measurements.", "properties": {"density": {"bar": "met", "least_change_taken_as_resolved": "12%"}, "Young's modulus": {"bar": "missed, with an error in a change of 21% (23% among films), against a bar of 11% and 64% for predicting no change", "least_change_taken_as_resolved": "26%"}, "refractive index": {"bar": "missed, with an error in a change of 4.1% among films, against a bar of 3.5% and 19% for predicting no change", "least_change_taken_as_resolved": "7%"}, "dielectric constant κ": {"bar": "missed, with an error in a change of 37% (45% among films), against a bar of 15% and 90% for predicting no change", "least_change_taken_as_resolved": "57%"}, "mean bond length": {"bar": "missed, with an error in a change of 2.7% among films, against a bar of 2% and 22% for predicting no change", "least_change_taken_as_resolved": "4%"}, "mean coordination number": {"bar": "missed, with an error in a change of 13% (15% among films), against a bar of 10% and 69% for predicting no change", "least_change_taken_as_resolved": "17%"}}}, "density_g_per_cm3": {"mean": 5.706, "standard_error": 0.047, "cells": 6}, "youngs_modulus_gpa": {"mean": 99.686, "standard_error": 4.862, "cells": 5}, "refractive_index": {"mean": 1.991, "standard_error": 0.015, "cells": 4}, "static_dielectric_constant": {"mean": 14.384, "standard_error": 1.083, "cells": 4}, "mean_coordination": {"mean": 5.308, "standard_error": 0.044, "cells": 6}, "mean_bond_length_angstrom": {"mean": 2.017, "standard_error": 0.004, "cells": 6}, "formation_energy_ev_per_atom": {"mean": -2.036, "standard_error": 0.006, "cells": 6}, "reuss_lower_bound_on_youngs_modulus_gpa": 90.854, "neighbours": {"In": {"O": {"number": 5.724, "median_distance_angstrom": 2.155}}, "O": {"In": {"number": 1.133, "median_distance_angstrom": 2.155}, "Si": {"number": 0.539, "median_distance_angstrom": 1.636}, "Sn": {"number": 1.245, "median_distance_angstrom": 2.057}}, "Si": {"O": {"number": 4.059, "median_distance_angstrom": 1.636}}, "Sn": {"O": {"number": 5.69, "median_distance_angstrom": 2.057}}}, "notes_on_the_results": {"remarks": ["Cell 2 gave no elastic constants. They came out unstable, which this method's noise can cause.", "HSE06's highest filled and lowest empty levels at Γ, which may be a defect's, lie 2.30, 2.55, 2.69, 2.94 eV apart in the cells. It puts the six levels on each side of the gap 1.14 eV further apart, on average, than r²SCAN does.", "No Tauc gap is given, since the fitted line ends below the cells' lowest transitions.", "The cells' own indices are 2.020, 1.989, 2.003, 1.949, and those cells' mean density is 5.714 g/cm³."]}, "run_times": ["r²SCAN response to a field in our DFT code, 4 runs (96 to 101 atoms): 23 to 33 s each on one H100."]}